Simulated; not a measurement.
{"film": "amorphous InGaZnO₄ of low density (5.53 g/cm³)", "defect": "one H in an oxygen vacancy", "method": "Plane-wave PAW DFT in VASP 6.6.1, with the potentials In_d, Ga_d_GW, Zn, O and H, at 450 eV, in a periodic amorphous cell of about 72 metal atoms, made self-consistent at the one k-point (¼, ¼, ¼). Each run begins with a rough one in PBEsol, which in a charged cell gives a BRMIX warning, as it starts from neutral atoms. Every run is a single point at a structure that r²SCAN relaxed in our DFT code, in a cell that a learned potential had quenched. A defect's structure is a minimum from a search about one site. It needn't be the lowest there, nor its charge the stable one. The cell has one defect for about 100 O, and a uniform background cancels any charge. Its O are matched to the perfect film's by the least movement, which also names any vacant site, and a distance from the defect is from the nearest of that site and its H. r²SCAN and LAK are meta-GGAs, and HSE06 is a screened hybrid. A hyperfine coupling, as ESR or ENDOR sees it, is between the cell's one unpaired electron and a nucleus, with the atoms at rest, scalar relativity and no spin–orbit coupling. It has an isotropic (Fermi contact) part and a dipolar one, and its principal values include both. The core's polarisation is included for O, and left out for the metals. The nuclear g-factors are 5.586 for ¹H, −0.758 for ¹⁷O, 1.231 for ¹¹⁵In, 1.344 for ⁶⁹Ga and 0.350 for ⁶⁷Zn, from PySCF's table. An atom's spin is that within its own sphere, so the atoms' spins add up to less than one, and H's small sphere holds only about 37% of a neutral H atom's. The spread is the share of the atoms over which the spin lies, by the participation ratio of their spins' sizes. The pattern's standard deviation is that in field of all the ESR lines together, resolved splittings included, from the couplings of all the cell's In, Ga and H, taken as those isotopes, over all directions, at a g of 2 and in a much greater field. It isn't one line's width, and where one nucleus gives most of it, ESR may see separate lines. In, Ga and Zn count as bonded to O within 2.65, 2.35 and 2.5 Å, and to H within 2.45, 2.2 and 2.25, and H to O within 1.3.", "film's_making": "The film is modelled by 8 cubic, periodic and stoichiometric cells of 168 atoms, with no surface and no hydrogen of their own. A learned potential cooled each from a melt, at 10 K/ps from 1,900 to 700 K, in a swollen box that it then released, which left it less dense, with wider voids. r²SCAN relaxed the cells to zero pressure, though a cube keeps a shear stress of about 1 GPa, and aged them: it put a vacancy (neutral, and +2) or a proton at each O, or a hydride beside each metal atom, relaxed, undid that and relaxed again, and kept any form that was over 0.04 eV lower with no O–O or metal–metal bond. A wider search can still find lower ones. A sputtered or ALD film isn't made so, and its structure may differ.", "known_errors": "Such a form is almost never the stable one, and many sites have none. Of about 2,100, 99% lay over the mean of the two neighbouring charges in HSE06, and a neutral H atom by 1.7 to 3.2 eV. In eight small radicals in r²SCAN, each element's largest principal values were on average within 3% of those of PySCF with all electrons. In another, whose spin lies in a p orbital of O, r²SCAN's isotropic part there was 50% too large, and HSE06's 4%. At a Zn with spin in its d shell, the core's term that is left out can exceed the isotropic coupling. In six defects' cells in r²SCAN, four k-points moved the largest isotropic coupling by at most 3%, though in three the gap closed, so a larger cell, which wasn't tried, might not hold the electron so. LAK's and HSE06's values are at r²SCAN's structure, and would differ at their own. No second code has repeated a film.", "lab_check": "Against the largest principal values at ten nuclei, of interstitial Zn in ZnSe, H in CaF₂, muonium in MgO and the radicals ZnH, GaO and InO, HSE06's median miss was 5%, with eight within 30%, which passes our bars of 15% and three quarters. r²SCAN's was 5%, and LAK's 6%. But the only Ga and In among them, in GaO and InO, were 46 and 68% too small in HSE06, 30 and 44% in r²SCAN, and 10 and 12% in LAK. We found no measured coupling of a vacancy, or in a film.", "series": "Hyperfine couplings: single H atoms in oxygen vacancies in amorphous InGaZnO₄ of low density (5.53 g/cm³)", "cell": {"name": "cell 1, site 145", "atoms_with_no_defect": "In24 Ga24 Zn24 O96", "side_Å": 13.11, "film's_density_g/cm³": 5.53}, "charge": "0", "hydrogen_is": "H on metal", "metals_about_the_vacant_site_in_the_perfect_film": "In3Ga", "atoms_within_4_Å_of_the_defect_or_described_below,_by_their_numbers_in_this_cell,_xyz_in_Å": "the vacant site: 0.60 -0.66 0.03; H 167: 0.00 0.00 0.00; Ga 28: -0.77 -0.65 -1.34; In 13: 1.15 1.49 -0.68; O 99: 2.32 0.50 0.89; O 91: -1.37 -2.04 -0.18; In 3: 0.00 -2.85 1.10; O 147: -0.30 1.12 -2.25; O 162: 0.27 -1.67 -2.54; In 8: 3.26 -1.55 0.48; O 106: -0.63 2.80 0.00; O 84: -0.06 -1.43 2.75; In 18: 1.34 0.17 2.74; O 121: 2.44 0.39 -2.03; In 22: -1.67 2.07 1.75; O 101: -2.43 -0.40 -2.10; O 158: 0.07 1.75 2.79; O 105: -2.85 0.29 1.70; Zn 48: 2.24 -1.44 -2.77; Zn 51: -2.98 -1.48 0.71; O 90: 3.30 -2.49 -1.49; Zn 68: -1.65 2.92 -1.89; O 163: 2.98 -1.25 3.00; Zn 64: 1.07 0.99 -3.68; In 16: -2.09 -1.15 3.59; Zn 62: 3.10 -3.26 3.06", "electrons": "one more than O²⁻, OH⁻, H⁻ and H₂ need", "spin's_spread": {"r²SCAN": 0.027, "LAK": 0.027, "HSE06": 0.023}, "atom_with_the_most_spin_in_its_sphere": {"r²SCAN": "In 3", "LAK": "In 3", "HSE06": "In 3"}, "nuclei,_which_are_any_H_and_the_atoms_with_the_most_spin_or_contact_density": [{"nucleus": "¹H of atom 167", "neighbours_(and_how_many_O_each_metal_has)": "Ga at 1.67 Å (4 O), In at 2.00 Å (5 O); nearest O at 2.46 and 2.53 Å", "spin_in_s,_p_and_d": {"r²SCAN": "0.006 0.000 0.000", "LAK": "0.005 0.000 0.000", "HSE06": "0.005 0.000 0.000"}, "isotropic_coupling_MHz": {"r²SCAN": 23.3, "LAK": 20.7, "HSE06": 18.7}, "principal_values_MHz": {"r²SCAN": [21.5, 22.3, 26.1], "LAK": [18.9, 19.8, 23.5], "HSE06": [16.8, 17.6, 21.9]}}, {"nucleus": "¹¹⁵In of atom 3", "neighbours": "O at 2.05, 2.11 and 2.18 Å; nearest metal Zn at 3.30 Å", "from_the_defect_Å": 2.51, "in_the_perfect_film": "O at 2.06, 2.07, 2.15, 2.19 and 2.32 Å; nearest metal Ga at 3.13 Å", "moved_from_there_Å": 0.23, "spin_in_s,_p_and_d": {"r²SCAN": "0.175 0.112 -0.006", "LAK": "0.183 0.112 -0.011", "HSE06": "0.202 0.108 -0.002"}, "isotropic_coupling_MHz": {"r²SCAN": 5511, "LAK": 5717, "HSE06": 5735}, "principal_values_MHz": {"r²SCAN": [5400, 5405, 5728], "LAK": [5602, 5607, 5941], "HSE06": [5619, 5625, 5963]}}, {"nucleus": "¹⁷O of atom 91", "neighbours_(and_how_many_O_each_metal_has)": "Ga at 1.91 Å (4 O), Zn at 1.91 Å (4 O), In at 2.05 Å (3 O)", "from_the_defect_Å": 2.42, "in_the_perfect_film": "Zn at 1.91 Å (4 O), Ga at 1.94 Å (5 O), In at 2.06 Å (5 O)", "moved_from_there_Å": 0.21, "spin_in_s,_p_and_d": {"r²SCAN": "0.004 0.070 0.000", "LAK": "0.004 0.071 0.000", "HSE06": "0.004 0.070 0.000"}, "isotropic_coupling_MHz": {"r²SCAN": -30.4, "LAK": -34.1, "HSE06": -30.3}, "principal_values_MHz": {"r²SCAN": [-16.3, -16.8, -58.1], "LAK": [-20.9, -21.4, -60.1], "HSE06": [-16.1, -16.6, -58.0]}}, {"nucleus": "¹⁷O of atom 84", "neighbours_(and_how_many_O_each_metal_has)": "Zn at 2.05 Å (4 O), In at 2.12 Å (5 O), In at 2.18 Å (3 O), In at 2.22 Å (6 O)", "from_the_defect_Å": 2.9, "in_the_perfect_film": "Zn at 2.00 Å (4 O), In at 2.14 Å (5 O), In at 2.15 Å (5 O), In at 2.17 Å (6 O)", "moved_from_there_Å": 0.12, "spin_in_s,_p_and_d": {"r²SCAN": "0.005 0.062 0.000", "LAK": "0.006 0.063 0.000", "HSE06": "0.006 0.061 0.000"}, "isotropic_coupling_MHz": {"r²SCAN": -47.3, "LAK": -50.6, "HSE06": -51.9}, "principal_values_MHz": {"r²SCAN": [-35.2, -35.3, -71.5], "LAK": [-39.1, -39.3, -73.3], "HSE06": [-39.5, -39.9, -76.4]}}, {"nucleus": "¹¹⁵In of atom 8", "neighbours": "O at 2.04, 2.06, 2.18, 2.29 and 2.56 Å; nearest metal Zn at 3.03 Å", "from_the_defect_Å": 2.84, "in_the_perfect_film": "O at 2.13, 2.15, 2.17, 2.25, 2.29 and 2.46 Å; nearest metal Zn at 3.02 Å", "moved_from_there_Å": 0.74, "spin_in_s,_p_and_d": {"r²SCAN": "0.002 0.004 0.005", "LAK": "0.000 0.002 0.005", "HSE06": "0.003 0.005 0.005"}, "isotropic_coupling_MHz": {"r²SCAN": 48.7, "LAK": -10.3, "HSE06": 76.2}, "principal_values_MHz": {"r²SCAN": [38.5, 41.6, 65.9], "LAK": [6.9, -17.2, -20.5], "HSE06": [65.0, 67.6, 95.9]}}, {"nucleus": "¹¹⁵In of atom 16", "neighbours": "O at 2.09, 2.14, 2.17, 2.19, 2.22 and 2.50 Å; nearest metal Zn at 2.96 Å", "from_the_defect_Å": 4.31, "in_the_perfect_film": "O at 2.10, 2.14, 2.16, 2.17, 2.18 and 2.55 Å; nearest metal Zn at 2.94 Å", "moved_from_there_Å": 0.06, "spin_in_s,_p_and_d": {"r²SCAN": "0.001 0.001 0.001", "LAK": "0.001 0.001 0.001", "HSE06": "0.001 0.001 0.001"}, "isotropic_coupling_MHz": {"r²SCAN": 35.2, "LAK": 31.3, "HSE06": 32.6}, "principal_values_MHz": {"r²SCAN": [33.0, 33.3, 39.3], "LAK": [29.1, 29.2, 35.5], "HSE06": [30.4, 30.6, 36.8]}}, {"nucleus": "⁶⁷Zn of atom 62", "neighbours": "O at 1.92, 1.93, 1.99 and 2.01 Å; nearest metal Zn at 3.00 Å", "from_the_defect_Å": 4.71, "in_the_perfect_film": "O at 1.94, 1.97, 2.01 and 2.04 Å; nearest metal Zn at 3.00 Å", "moved_from_there_Å": 0.27, "spin_in_s,_p_and_d": {"r²SCAN": "-0.001 -0.002 0.002", "LAK": "-0.002 -0.002 0.002", "HSE06": "-0.001 -0.001 0.001"}, "isotropic_coupling_MHz": {"r²SCAN": -6.1, "LAK": -7.1, "HSE06": -4.9}, "principal_values_MHz": {"r²SCAN": [-5.8, -6.0, -6.6], "LAK": [-6.7, -6.9, -7.6], "HSE06": [-4.6, -4.8, -5.3]}}], "ESR_pattern's_standard_deviation_mT": {"whole": {"r²SCAN": 565.7, "LAK": 586.9, "HSE06": 588.8}, "without_the_nucleus_that_adds_most": {"r²SCAN": 6.8, "LAK": 4.4, "HSE06": 9.0}}, "run_times": ["r²SCAN single point with spin, and hyperfine couplings, in VASP (168 atoms): 1,227 s on 16 vCPUs (Intel Xeon).", "LAK single point with spin, and hyperfine couplings, in VASP (168 atoms): 2,853 s on 16 vCPUs (Intel Xeon).", "HSE06 single point with spin, and hyperfine couplings, in VASP (168 atoms): 5,485 s on 32 vCPUs (Intel Xeon)."]}